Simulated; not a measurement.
{"material": "amorphous Si₄₁B₃₄Na₂₅ oxide", "nominal_atomic_percent": {"B": 13.85, "Na": 10.18, "O": 59.27, "Si": 16.7}, "how_its_cells_were_made": "The learned potential PET-MAD-S 1.6 cooled 6 melts of about 100 atoms (starting temperature 3800 to 4400 K) at 100 to 120 K/ps, with its pressure corrected to DFT's, to 45% of their starting temperature, and then to 300 K in a few ps. VASP, in r²SCAN+rVV10 without spin, then relaxed each glass's atoms and volume at 0 K. Springs kept the hot anions from pairing. So fast a quench leaves more disorder than a real glass has, and the composition may really crystallise or unmix.", "cell": "Number 4 of 6. One cell's values scatter about the glass's.", "atoms_in_the_cell": {"B": 13, "Na": 11, "O": 59, "Si": 17}, "structure": {"method": "A learned potential's quench, last relaxed in r²SCAN+rVV10 by our DFT code.", "cubic_cell_side_angstrom": 11.145, "positions_angstrom": {"B": [[9.85, 6.44, 5.06], [5.21, 6.58, 5.57], [2.06, 9.0, 1.34], [7.63, 6.33, 5.95], [2.37, 3.08, 6.18], [1.75, 4.76, 0.24], [5.23, 0.67, 8.39], [6.83, 0.62, 6.46], [4.08, 7.74, 0.86], [3.88, 0.2, 10.27], [5.32, 2.57, 1.7], [9.04, 1.92, 6.57], [6.87, 0.81, 1.16]], "Na": [[6.58, 8.91, 7.29], [5.57, 3.61, 4.83], [6.99, 10.17, 9.78], [5.36, 10.08, 2.26], [2.34, 2.36, 8.84], [3.97, 5.35, 2.47], [6.46, 7.35, 3.17], [9.03, 10.26, 1.44], [0.59, 4.27, 3.26], [9.72, 9.75, 7.15], [6.05, 6.82, 10.42]], "O": [[3.66, 7.57, 10.68], [0.99, 9.34, 3.88], [9.58, 9.51, 4.81], [5.44, 8.65, 9.15], [9.76, 5.17, 4.55], [8.71, 0.61, 3.87], [8.49, 8.68, 8.83], [8.34, 4.46, 1.24], [7.04, 10.74, 0.72], [3.37, 10.11, 10.12], [3.38, 8.71, 1.61], [2.28, 0.12, 3.68], [4.04, 3.04, 1.48], [6.24, 3.45, 2.11], [9.69, 2.78, 2.65], [7.73, 1.74, 6.67], [10.47, 6.87, 9.08], [5.13, 0.52, 9.75], [10.12, 8.46, 2.49], [1.92, 5.02, 1.51], [6.53, 7.1, 5.91], [2.81, 3.94, 7.36], [1.27, 5.6, 10.36], [1.77, 6.51, 6.84], [3.44, 10.89, 5.72], [1.51, 4.12, 5.49], [10.88, 7.21, 4.68], [1.18, 7.98, 1.12], [4.33, 7.01, 6.53], [9.47, 3.14, 6.08], [2.54, 8.68, 5.58], [7.53, 10.58, 5.92], [7.77, 3.51, 3.9], [4.19, 1.25, 7.71], [1.47, 2.02, 6.73], [2.08, 3.46, 10.86], [10.05, 1.01, 6.87], [3.49, 2.5, 5.47], [10.29, 6.21, 1.17], [10.02, 4.56, 10.25], [1.66, 10.3, 1.26], [7.55, 4.97, 5.97], [6.34, 0.18, 7.79], [7.25, 9.49, 3.45], [9.97, 8.52, 11.07], [5.55, 1.23, 1.51], [5.05, 5.89, 4.48], [5.73, 1.11, 5.6], [0.85, 10.73, 6.0], [8.86, 6.96, 5.86], [10.86, 0.33, 2.43], [2.91, 8.39, 8.23], [8.35, 6.53, 10.6], [0.33, 4.7, 7.98], [1.72, 1.78, 1.79], [3.14, 1.2, 10.82], [11.11, 1.69, 4.56], [5.13, 7.12, 1.38], [7.9, 1.72, 1.39]], "Si": [[9.21, 5.36, 0.28], [7.99, 3.16, 2.23], [2.07, 10.17, 4.99], [2.88, 7.69, 6.77], [10.74, 7.77, 1.16], [0.34, 1.12, 6.04], [1.58, 4.93, 6.93], [10.71, 8.68, 4.0], [9.26, 7.72, 9.8], [4.16, 1.12, 6.04], [8.64, 4.1, 5.1], [8.15, 10.3, 4.45], [11.14, 5.42, 9.39], [10.04, 1.38, 3.37], [3.91, 8.67, 9.48], [1.37, 0.29, 2.36], [2.75, 2.38, 0.72]]}}, "density": {"method": "The volume that VASP's r²SCAN+rVV10 gave after the learned potential's quench.", "known_error": "It was 4% from the measured density (root mean square) in 45 oxide glasses and dense films.", "g_per_cm3": 2.18}, "thermal_conductivity": {"method": "Calculated by the harmonic theory of Allen and Feldman, in r²SCAN+rVV10 without spin, by our plane-wave PAW DFT code. That relaxed the cell's atoms again at its volume, to 0.003 eV/Å, and found its force constants by perturbation theory, at 500 eV and Γ. They were interpolated to 4×4×4 wavevectors, with the long-ranged forces of the Born charges. A mode's diffusivity sums its couplings to the others by the heat flux, and we gave that sum's delta function a Gaussian's standard deviation of 1.5 meV, which is four spacings of the lower half of the modes. The modes have Bose–Einstein statistics, and the structure is frozen at every temperature. Anharmonicity, the long free paths of sound waves, any electrons' heat and a film's interfaces are left out.", "known_error": "It usually reads low, and it failed its check on films. For about 55 bulk oxide glasses at room temperature, it gave a median 0.8 of the measured value, and 0.65 to 1.1 for eight in ten. About a quarter of those were measured as diffusivities, which we multiplied by our own heat capacities. For 19 oxide and nitride films the median was 0.8 too, but that range was 0.5 to 1.6, and it predicted the changes between one laboratory's films no better than assuming none. In–Zn and In–Ga–Zn oxides read 0.45 to 0.75, and no oxide of Hf or Zr could be checked. Other temperatures are nearly unchecked, and the cold values can be much lower still, as Si₃N₄'s was at 100 K.", "at_300_k_w_per_m_k": 0.671, "along_x_y_and_z_at_300_k_w_per_m_k": [0.741, 0.7, 0.573], "by_temperature_w_per_m_k": {"100 K": 0.352, "150 K": 0.473, "200 K": 0.559, "250 K": 0.622, "300 K": 0.671, "400 K": 0.74, "500 K": 0.785, "600 K": 0.815}}, "dielectric_response": {"method": "Perturbation theory in r²SCAN+rVV10 by our DFT code, on a shifted 2×2×2 mesh, with the ions' part from the harmonic modes at Γ. One soft mode can dominate that part in a cell.", "known_error": "These weren't themselves checked against measurements. In 356 oxide cells both constants were a median 2% above those of a method in VASP, whose static constant erred by about 25% against measured oxides. That one was 1.6 to 1.8 times too high for five of nine films with much La or Zr, and only 0.4 to 0.6 of the four highest measured constants, those of Nb₂O₅, SrTa₂O₆, LaLuO₃ and a bismuth borate.", "electronic_dielectric_constant": 2.15, "static_dielectric_constant": 4.79, "mean_born_charges_e": {"B": 2.09, "Na": 1.07, "O": -1.56, "Si": 3.12}}, "run_times": ["r²SCAN+rVV10 relaxation, perturbation theory with a field and Allen–Feldman sums in our DFT code (100 atoms): 498 s on 16 vCPUs (AMD EPYC)."]}